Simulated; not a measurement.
{"formula": "Ba4BiIr3O12", "space_group": "C2/m", "property": "Bader charges", "method": {"name": "r²SCAN, with Bader's analysis of the density", "program": "our DFT code", "known_error": "In our tests on over 100 crystals, our DFT code's and VASP's mean charges of an element differed by 0.01 e in the median, and by about 0.3 e at most, in perchlorates, where our DFT code's match a calculation with all the electrons."}, "notes": ["Sites are numbered by element in the order of the structure's list, and are given only where an element's atoms differ by 0.05 e or more.", "A Bader charge is not an oxidation state: in a salt it's usually smaller, and in an alloy it also counts how the atoms share the space.", "Our own script averages the atoms' charges, and gives any maximum of the density on a bond between two like atoms of a non-metal or metalloid to those atoms.", "Electrons between the atoms, as in an electride, count as an atom's unless the density has a maximum there.", "The values leave out spin–orbit coupling.", "The remaining notes are on the crystal's structure and ground state.", "The ground state's band edges weren't searched for again with spin–orbit coupling, so its gap with that may be too wide. The ground state's two gaps alone don't show whether spin–orbit coupling has inverted the bands.", "Without a U, r²SCAN can turn an insulating oxide or halide with moments into a metal.", "The magnetic orders were compared without spin–orbit coupling, which is strong on Ir, and can change which is lowest.", "r²SCAN can give a metal moments that are too large, or that the real one lacks, and can choose the wrong order."], "caution": "The crystal's structure or ground state is in some doubt; see the notes after the results.", "structure": {"cell": {"a": 10.283, "b": 5.903, "c": 29.777, "beta": 93.54}, "sites": [["Ba", "4i", -0.0078, 0, 0.2837], ["Ba", "4i", 0.0008, 0, 0.1297], ["Ba", "4i", 0.3238, 0, 0.9514], ["Ba", "4i", 0.3315, 0, 0.7964], ["Ba", "4i", 0.3323, 0, 0.5369], ["Ba", "4i", 0.343, 0, 0.3825], ["Bi", "2a", 0, 0, 0], ["Bi", "4i", 0.3289, 0, 0.667], ["Ir", "2c", 0, 0, 0.5], ["Ir", "4i", 0.0147, 0, 0.4153], ["Ir", "4i", 0.3185, 0, 0.2516], ["Ir", "4i", 0.3344, 0, 0.1667], ["Ir", "4i", 0.3482, 0, 0.0819], ["O", "4i", 0.1264, 0, 0.6338], ["O", "4i", 0.1628, 0, 0.4649], ["O", "4i", 0.1739, 0, 0.2024], ["O", "4i", 0.2072, 0, 0.0336], ["O", "4i", 0.4548, 0, 0.2988], ["O", "4i", 0.4961, 0, 0.1317], ["O", "8j", 0.058, 0.265, 0.9492], ["O", "8j", 0.0763, 0.2273, 0.5455], ["O", "8j", 0.0951, 0.2652, 0.7883], ["O", "8j", 0.1071, 0.235, 0.3845], ["O", "8j", 0.2243, 0.2409, 0.2825], ["O", "8j", 0.2402, 0.2703, 0.8789]], "relaxed_in": "r²SCAN", "starting_structure": "a measured one from the Crystallography Open Database"}, "values": {"mean_charges_e": {"Ba": 1.63, "Bi": 2.02, "Ir": 1.73, "O": -1.14}, "charges_of_unlike_sites_e": {"Ir1": 1.6, "Ir2": 1.79, "Ir3": 1.78, "Ir4": 1.61, "Ir5": 1.79, "O1": -1.21, "O2": -1.1, "O3": -1.09, "O4": -1.19, "O5": -1.14, "O6": -1.1, "O7": -1.19, "O8": -1.09, "O9": -1.1, "O10": -1.18, "O11": -1.21, "O12": -1.09}, "mean_basin_volumes_Å3": {"Ba": 23.1, "Bi": 16.0, "Ir": 11.6, "O": 13.1}}, "ground_state": {"method": "r²SCAN", "program": "our DFT code", "energy_above_hull_meV_per_atom": 1, "magnetic_order": "antiferromagnetic", "kind_of_order_is_decided_in_this_method": false}, "notes_on_the_results": {"notes": ["The remaining notes are on the crystal's structure and ground state.", "The magnetic order is undecided, since the lowest states are too close to rank with confidence."]}, "run_times": {"this_property": ["Our DFT code, r²SCAN single point with Bader charges (120 atoms, 75 k-points, spin-polarised): 25 min on 32 vCPUs (AMD EPYC)."]}}